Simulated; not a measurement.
{"formula": "AgNpBr4", "space_group": "P2/m", "property": "relaxed structure and formation energy", "method": {"name": "r²SCAN+rVV10", "program": "dft", "known_error": "On compounds of Pa to Cm in our tests, with or without rVV10, it missed over 50 measured formation enthalpies by 0.07 to 0.08 eV per atom and 147 volumes by 2.2% on average."}, "notes": ["A learned potential took the relaxation's first steps, and DFT finished it. No distortion of lower symmetry was looked for, except any that an order of spins or orbitals brings, so the crystal may be unstable against one.", "The values with spin–orbit coupling rest on a further run, with no atom moved and the spins started along c. All the others leave it out. With Pa to Cm we haven't tested the coupling's effect on the formation energy against measurement, and it can differ much between functionals and between programs.", "The hull is built from a list of measured and predicted phases of these elements, in the same method. Most of those were relaxed by a learned potential and then loosely by DFT, which in a few left the potential's cell as it was.", "In our tests the cohesive energies of 22 transition metals missed by 0.4 eV per atom on average, and a compound carries its elements' errors in proportion.", "In our tests the cohesive energies of Th to Cm missed by up to 1 eV per atom.", "A label such as Br1 counts that element's sites, in the structure's order.", "The formation energy is relative to fcc Ag, α-Np and solid Br₂.", "Our list of phases has no other structure of this formula, so none was compared.", "A partly filled 5f shell has several states in r²SCAN, and a calculation can end in one that is up to 0.1 eV per atom above the lowest, with another gap and another ranking of the magnetic orders.", "The moments on neptunium are the spins alone, without the orbital moment, which opposes the spin and is usually as large or larger. The real moments on neptunium, and their order, may be quite different, or they may vanish.", "Neptunium has no stable isotope, so this crystal is radioactive.", "With spin–orbit coupling a gap in r²SCAN+rVV10 is usually too narrow, so it needn't be nearer the real one than the gap without.", "r²SCAN+rVV10 can choose the wrong magnetic order, or give one to a crystal that really has none."], "caution": "Some of these results are doubtful; see the notes after them.", "structure": {"cell": {"a": 6.401, "b": 4.271, "c": 6.856, "beta": 94.47}, "sites": [["Ag", "1a", 0, 0, 0], ["Np", "1f", 0, 0.5, 0.5], ["Br", "2m", 0.2674, 0, 0.6677], ["Br", "2n", 0.2493, 0.5, 0.1698]], "relaxed_in": "r²SCAN+rVV10", "before_relaxation": {"source": "a calculated one from the Alexandria database", "space_group": "P2/m", "cell": {"a": 6.938, "b": 4.249, "c": 7.178, "beta": 94}, "sites": [["Ag", "1a", 0, 0, 0], ["Np", "1f", 0, 0.5, 0.5], ["Br", "2m", 0.2489, 0, 0.657], ["Br", "2n", 0.222, 0.5, 0.1765]]}}, "values": {"formation_energy_eV_per_atom": -1.373, "energy_above_hull_meV_per_atom": 74, "cohesive_energy_eV_per_atom": 3.71, "band_gap_eV": 1.64, "gap_is_direct": false, "least_direct_gap_eV": 1.78, "density_g_per_cm3": 5.91, "volume_Å3_per_atom": 31.14, "magnetic_order": "ferromagnetic", "kind_of_order_is_decided_in_this_method": false, "net_moment_μB_per_formula_unit": 4.0, "formation_energy_with_spin_orbit_eV_per_atom": -1.337, "band_gap_with_spin_orbit_eV": 1.54, "dimensions_of_bonding": 2, "is_polar": false, "nearest_neighbours_Å": {"Ag–Br": 2.86, "Np–Br": 2.87}, "neighbours": {"Ag": "6 Br (4 at 2.86 and 2 at 2.95 Å) [AgBr₆ octahedron, angles 83 to 97°]", "Np": "6 Br (2 at 2.87 and 4 at 2.92 Å) [NpBr₆ octahedron, angles 86 to 94°]", "Br1": "2 Np at 2.92 Å and 1 Ag at 2.95 Å", "Br2": "2 Ag at 2.86 Å and 1 Np at 2.87 Å"}, "lowest_mixture_of_other_formulas": [{"formula": "NpBr3", "space_group": "P6_3/m", "share_of_atoms": 0.667, "formation_energy_eV_per_atom": -1.952, "structure_is_from": "the Materials Project"}, {"formula": "AgBr", "space_group": "Fm-3m", "share_of_atoms": 0.333, "formation_energy_eV_per_atom": -0.436, "structure_is_from": "the Materials Project"}], "energy_above_that_mixture_meV_per_atom": 74}, "notes_on_the_results": {"notes": ["Through its 6 Br, Ag shares edges with 2 Ag and 4 Np. Through its 6 Br, Np shares edges with 4 Ag and 2 Np.", "The strongest bonds, judged by their lengths, form layers, and the shortest contact between those is Br–Br at 3.85 Å.", "The magnetic order is undecided, since the lowest states are too close to rank with confidence.", "The gap depends on the order: in r²SCAN+rVV10 and on the same k-points, another state, with opposed spins and no net moment, has a gap that is 0.24 eV wider.", "The magnetic order is in doubt, since the runs that ranked the orders may have filled the orbitals differently.", "The band gap is indirect, from the zone-boundary point k = (0.5, 0, −0.5) to the zone-boundary point k = (0, 0.5, 0). Both edges of the gap belong to the majority spin. The least direct gap within one spin lies at the zone-boundary point k = (0, 0.5, 0). r²SCAN puts the filled 5f levels of neptunium too high and the empty ones too low, so the real gap may be much wider than r²SCAN's, as it was by 1.5 to 2 eV in our tests of three dioxides. Here k is in the reciprocal axes of the conventional cell."]}, "run_times": {"relaxation_and_ground_state": ["The learned potential PET-OMat, first guess at the structure, which DFT may not use (6 atoms): 9 s on 4 vCPUs (Intel Xeon).", "r²SCAN+rVV10 single point, 14 runs (spin-polarised): from 33 s (6 atoms, 54 k-points, light settings) to 5.4 min (12 atoms, 3×3×3 k-mesh, light settings) on 4 vCPUs, summing to 24 min.", "r²SCAN+rVV10 single point, 7 runs (spin-polarised): from 19 s (12 atoms, 4×4×4 k-mesh, light settings) to 2.8 min (24 atoms, 12 k-points, light settings) on 16 vCPUs, summing to 9.4 min.", "r²SCAN+rVV10 relaxation, with its SCF unconverged, 3 runs (6 atoms, spin-polarised): from 49 s (48 k-points) to 92 s (192 k-points) on 16 vCPUs (Intel Xeon), summing to 3.3 min.", "r²SCAN+rVV10 relaxation, 9 runs (spin-polarised): from 68 s (6 atoms, 192 k-points, 2 steps) to 6.2 min (6 atoms, 48 k-points, 13 steps) on 16 vCPUs, summing to 22 min.", "r²SCAN+rVV10 single point with band energies, 6 runs (6 atoms, 192 k-points, spin-polarised): from 41 s to 2.9 min (both of those: bands at 117 k-points) on 16 vCPUs, summing to 10 min.", "r²SCAN+rVV10 single point with band energies (6 atoms, 32 k-points, bands at 18 k-points, spin-polarised): 2.5 min on 4 vCPUs (Intel Xeon).", "r²SCAN+rVV10+SOC single point with band energies, 2 runs (6 atoms, 32 k-points): 2.3 min (with a search for the band edges over many further k-points) and 3.0 min (bands at 18 k-points) on 16 vCPUs.", "Together these used 15 vCPU-hours."]}}